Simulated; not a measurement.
{"formula": "MgAg7In4", "space_group": "P-1", "property": "orbital make-up of the electronic states", "method": {"name": "r²SCAN, with Löwdin's projections of the states", "program": "our DFT code", "known_error": "In our tests on 61 crystals, our DFT code and VASP agreed within 0.05 eV on a centre and 1 point on a share nine times in ten, but another choice of orbitals often changes a share by 10 to 60% of itself, and typically moves a centre by 0.1 eV, or by 0.3 for an early metal's d and 0.7 for a metal's p."}, "notes": ["Our DFT code projects the states on free atoms' orbitals, made orthogonal by Löwdin's method, and our own script averages over energy, so counts and shares are approximate.", "A shell's centre is the mean energy of the middle 80% of its filled states, over all its element's atoms, and its marks are the means around their 10% and 90% points. Its count includes its share of the bonds, so a formally empty shell has one too.", "Energies are from the Fermi level, and states are counted down to −12 eV, or −17 for In 5s and In 5p. A shell may have gaps between its marks, so its centre is a mean and needn't be a level. Weight in a distant band can pull a mark far out, and the centre too.", "Densities of states are of both spins, and are converged to about 5%, except beside narrow peaks and in dips. Those at the Fermi level are averaged over about 0.1 eV, so beside a steep edge they take in its tail.", "The rest of the states lies in shells that aren't named, such as most elements' outer s, or in no orbital, as between the atoms. Most metals' empty p shells aren't projected on, so their neighbours' counts and shares take in part of that weight.", "These states are calculated without spin–orbit coupling, which would split In 5p."], "structure": {"cell": {"a": 5.312, "b": 5.54, "c": 8.334, "alpha": 91.1, "beta": 99.41, "gamma": 95.4}, "sites": [["Mg", "1a", 0, 0, 0], ["Ag", "1c", 0, 0.5, 0], ["Ag", "2i", 0.2007, 0.2477, 0.3106], ["Ag", "2i", 0.2619, 0.8963, 0.5615], ["Ag", "2i", 0.4504, 0.7449, 0.9033], ["In", "2i", 0.1368, 0.3952, 0.6593], ["In", "2i", 0.3762, 0.777, 0.2329]], "relaxed_in": "r²SCAN", "starting_structure": "a calculated one from the Alexandria database"}, "values": {"filled_shells": {"Ag 4d": {"electrons_per_atom": 9.8, "centre_eV": -5.17, "lower_mark_eV": -6.2, "upper_mark_eV": -4.1}, "In 5s": {"electrons_per_atom": 1.2, "centre_eV": -6.15, "lower_mark_eV": -8.7, "upper_mark_eV": -1.7}, "In 5p": {"electrons_per_atom": 2.6, "centre_eV": -3.28, "lower_mark_eV": -6.9, "upper_mark_eV": -0.7}}, "states_at_the_fermi_level_per_eV_per_atom": 0.23, "mean_states_per_eV_per_atom_in_ranges_from_the_fermi_level": {"−1.5 to 0 eV": 0.29, "−0.3 to 0 eV": 0.24, "0 to 0.3 eV": 0.24, "0 to 1.5 eV": 0.27}, "shares_at_the_fermi_level_percent": {"In 5p": 46, "In 5s": 10, "Ag 4d": 9, "the rest": 35}, "states_at_the_fermi_level_per_eV_per_atom_of_its_element": {"Ag 4d": 0.035, "In 5s": 0.072, "In 5p": 0.32}}, "ground_state": {"method": "r²SCAN", "program": "our DFT code", "energy_above_hull_meV_per_atom": 67, "magnetic_order": "none"}, "notes_on_the_results": {"notes": ["Within 1.5 eV of the Fermi level the density of states, per eV and atom and averaged over about 0.1 eV, is highest (0.36) at −1.45 eV. Within 1.5 eV of the Fermi level it is lowest (0.23) at +0.60 eV."]}, "run_times": {"this_property": ["Our DFT code, r²SCAN single point with density of states (12 atoms, 245 k-points, 1,248-point k-mesh for the density of states): 3.7 min on 16 vCPUs (Intel Xeon)."]}}